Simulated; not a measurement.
{"formula": "AgGaSe2", "space_group": "I-42d", "property": "core-level binding energy in X-ray photoemission", "of": {"line": "Se 3d5/2"}, "method": {"name": "HSE06 without the valence electrons' spin–orbit coupling, with a core electron taken out of one atom in a supercell of 64 atoms, and the valence electrons relaxed (ΔSCF)", "program": "dft", "known_error": "In our tests without moments, this calculation in HSE06 put 15 measured lines of elements past Ti too low by 0.4 to 2.8 eV, so only differences between one element's crystals should be set against measurements."}, "notes": ["The hole leaves the supercell charged. The DFT code adds 0.23 eV for its periodic images, with the electrons' permittivity of 7.7 to 7.8 that it gives in r²SCAN.", "Counted from the valence band's top, an energy tells as much of that top as of the atom's charge, and a spectrum that is counted from the Fermi level would lie higher.", "The energies are the calculation's own, with no measured line to set their scale. In the supercell, the DFT code's search for a lower state of the electrons was off. Satellites, vibrations and surfaces are left out.", "The remaining notes are on the crystal's structure and ground state.", "r²SCAN puts Cu's and Ag's filled d levels too high, so such a compound's gap is typically 0.6 to 1.1 eV too narrow, and can close."], "structure": {"cell": {"a": 6.016, "c": 10.995}, "sites": [["Ag", "4a", 0, 0, 0], ["Ga", "4b", 0, 0, 0.5], ["Se", "8d", 0.2823, 0.25, 0.125]], "relaxed_in": "r²SCAN", "starting_structure": "a measured one from the Crystallography Open Database"}, "values": {"binding_energy_from_the_valence_band_top_eV": 52.92, "counted_from": "the valence band's top"}, "ground_state": {"method": "r²SCAN", "program": "dft", "energy_above_hull_meV_per_atom": 0, "magnetic_order": "none"}, "notes_on_the_results": {"notes": ["The same calculation in plain r²SCAN gives 54.27 eV. Part of that difference is the core's own, and alike in all of the element's crystals."]}, "run_times": {"this_property": ["HSE06 single point (8 atoms, 72 k-points): 2.3 min on 16 vCPUs (Intel Xeon).", "r²SCAN DFPT permittivity and Born charges with their ground state (8 atoms, 200 k-points, further k-points of its own for the field's response): 35 s on 16 vCPUs (AMD EPYC).", "pydefect, image-charge correction: 2 s on 4 vCPUs (AMD EPYC).", "HSE06 ΔSCF core-level binding energy from a ground state and a spin-polarised core-hole run (64 atoms, 9 k-points): 59 min on 32 vCPUs (AMD EPYC).", "r²SCAN single point (8 atoms, 72 k-points): 9 s on 4 vCPUs (AMD EPYC).", "r²SCAN ΔSCF core-level binding energy from a ground state and a spin-polarised core-hole run (64 atoms, 9 k-points): 7.3 min on 16 vCPUs (Intel Xeon).", "Together these used 34 vCPU-hours."]}}